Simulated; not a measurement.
{"material": "amorphous Sb₂₇Ga₁₇Te₅₀Se₆", "nominal_atomic_percent": {"Ga": 17.0, "Sb": 27.0, "Se": 6.0, "Te": 50.0}, "how_its_cells_were_made": "A learned potential (a NEP) cooled 6 melts of about 100 atoms (starting temperature 1200 K) at 0.7 K/ps, under 0.3 GPa, and another, PET-MAD, annealed them. VASP, in r²SCAN+rVV10 without spin, then relaxed each glass's atoms and volume at 0 K. The melts were cooled under a load, which was chosen to bring six trial glasses near their measured densities. So fast a quench leaves more disorder than a real glass has, and the composition may really crystallise or unmix.", "cell": "Number 2 of 6. One cell's values scatter about the glass's.", "atoms_in_the_cell": {"Ga": 17, "Sb": 27, "Se": 6, "Te": 50}, "structure": {"method": "A learned potential's quench, last relaxed in r²SCAN+rVV10 by our DFT code.", "cubic_cell_side_angstrom": 14.906, "positions_angstrom": {"Ga": [[0.17, 2.3, 6.11], [0.87, 11.32, 3.54], [8.97, 1.72, 1.11], [11.39, 9.4, 8.36], [8.74, 7.34, 11.02], [9.34, 11.5, 11.42], [4.46, 11.27, 1.97], [3.71, 2.17, 5.61], [8.07, 12.38, 0.7], [13.87, 14.7, 3.29], [1.37, 13.58, 0.22], [4.82, 13.75, 13.74], [7.26, 8.7, 2.71], [1.25, 9.34, 14.7], [10.33, 0.19, 12.6], [12.31, 11.65, 5.2], [4.71, 9.82, 5.33]], "Sb": [[1.27, 3.91, 9.37], [13.72, 5.92, 4.09], [10.23, 9.05, 0.81], [1.89, 7.58, 8.53], [5.13, 3.08, 1.1], [4.24, 10.29, 9.21], [11.02, 4.62, 13.8], [7.67, 1.43, 8.44], [3.98, 7.05, 0.21], [6.53, 2.46, 12.41], [10.48, 7.68, 5.43], [3.6, 12.33, 11.82], [2.83, 12.1, 7.37], [13.56, 8.39, 11.79], [10.98, 13.37, 8.64], [1.22, 0.1, 10.26], [13.09, 6.11, 0.38], [12.04, 4.49, 8.44], [0.44, 11.97, 9.0], [13.08, 4.12, 11.81], [7.0, 3.96, 5.13], [2.96, 5.32, 3.91], [9.14, 14.77, 4.56], [2.02, 2.42, 11.77], [1.12, 9.51, 10.51], [7.06, 10.75, 8.62], [5.55, 5.31, 9.37]], "Se": [[3.05, 6.1, 10.36], [6.79, 14.82, 12.95], [13.39, 1.79, 4.52], [2.04, 11.27, 1.26], [4.85, 9.06, 2.98], [2.08, 1.1, 6.96]], "Te": [[3.6, 4.45, 14.03], [0.71, 4.92, 5.98], [5.2, 8.27, 7.41], [14.26, 6.24, 9.24], [1.12, 13.75, 4.31], [3.45, 0.08, 0.64], [13.83, 2.24, 8.48], [10.34, 0.91, 7.18], [8.88, 10.81, 2.76], [10.66, 7.4, 12.84], [11.52, 4.8, 5.63], [10.13, 10.72, 6.39], [4.34, 4.67, 6.35], [7.48, 14.64, 1.85], [11.22, 1.5, 14.72], [6.16, 1.19, 5.6], [7.46, 9.66, 11.31], [2.08, 9.86, 5.44], [9.07, 2.13, 11.13], [12.25, 14.73, 10.85], [14.43, 2.06, 13.14], [0.94, 13.03, 12.47], [8.01, 13.21, 9.89], [1.45, 7.33, 1.45], [5.66, 5.36, 2.61], [7.76, 3.72, 14.89], [13.87, 14.19, 0.72], [3.1, 8.81, 12.92], [3.88, 14.16, 9.65], [7.66, 7.33, 4.95], [10.84, 6.89, 2.6], [13.57, 13.15, 7.04], [8.25, 4.13, 7.86], [6.32, 11.87, 5.5], [13.46, 8.44, 7.14], [2.6, 2.6, 3.23], [11.42, 13.46, 3.41], [4.61, 13.17, 3.71], [4.92, 2.58, 9.71], [7.73, 7.92, 0.27], [6.82, 5.77, 11.85], [13.49, 10.14, 3.41], [5.84, 11.37, 14.63], [13.77, 10.07, 14.08], [13.72, 3.94, 2.08], [0.01, 6.02, 12.95], [9.98, 7.19, 8.69], [9.59, 2.47, 3.58], [10.02, 12.56, 13.77], [11.76, 10.84, 10.5]]}}, "density": {"method": "The volume that VASP's r²SCAN+rVV10 gave after the learned potential's quench.", "known_error": "It was about 4% under the measured density in 32 chalcogenide glasses and films.", "g_per_cm3": 5.68}, "thermal_conductivity": {"method": "Calculated by the harmonic theory of Allen and Feldman, in r²SCAN+rVV10 without spin, by our plane-wave PAW DFT code. That relaxed the cell's atoms again at its volume, to 0.003 eV/Å, and found its force constants by perturbation theory, at 420 eV and Γ. They were interpolated to 4×4×4 wavevectors, with the long-ranged forces of the Born charges. A mode's diffusivity sums its couplings to the others by the heat flux, and we gave that sum's delta function a Gaussian's standard deviation of 0.3 meV, which is four spacings of the lower half of the modes. The modes have Bose–Einstein statistics, and the structure is frozen at every temperature. Anharmonicity, the long free paths of sound waves, any electrons' heat and a film's interfaces are left out.", "known_error": "It usually reads low, and it failed its check on changes. For about 35 chalcogenide glasses and films at room temperature, it gave a median of about 0.75 of the measured value, and 0.6 to 1.15 for eight in ten. Most bulk selenides read about 0.7, as did Ge₂Sb₂Te₅, the best-measured film, while one laboratory's films and two Te-rich glasses mostly read high. It followed the changes among bulk Ge–Ga–Se glasses, but among like tellurides it did worse than assuming none. Other temperatures are unchecked, and many such glasses soften or crystallise below 600 K.", "cautions": ["Some of these results are doubtful; see the notes after them."], "at_300_k_w_per_m_k": 0.173, "along_x_y_and_z_at_300_k_w_per_m_k": [0.156, 0.153, 0.21], "by_temperature_w_per_m_k": {"100 K": 0.162, "150 K": 0.169, "200 K": 0.171, "250 K": 0.173, "300 K": 0.173, "400 K": 0.174, "500 K": 0.174, "600 K": 0.174}, "notes_on_the_results": {"cautions": ["In this cell, some interpolated modes away from Γ are imaginary, and are left out.", "In this cell, halving or doubling the Gaussian changes the value at 300 K by 10%.", "In this cell, halving or doubling the Gaussian changes the value at 100 K by 11%."]}}, "dielectric_response": {"method": "Perturbation theory in r²SCAN+rVV10 by our DFT code, on one shifted k-point, with the ions' part from the harmonic modes at Γ. One soft mode can dominate that part in a cell.", "known_error": "These weren't checked against measurements, and defect levels in a quenched cell's gap can inflate them. In 99 chalcogenide cells the electronic constant was a median 6% above that of a method in VASP, and the static one 9%. In this cell, the program warned that the k-points may be too few for this response.", "electronic_dielectric_constant": 18.8, "static_dielectric_constant": 42.0, "mean_born_charges_e": {"Ga": 2.7, "Sb": 2.64, "Se": -2.69, "Te": -2.02}}, "run_times": ["r²SCAN+rVV10 relaxation, perturbation theory with a field and Allen–Feldman sums in our DFT code (100 atoms): 4,368 s on 16 vCPUs (AMD EPYC)."]}